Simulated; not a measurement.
{"formula": "Mg2ScTaO6", "space_group": "R3", "property": "dielectric response", "method": {"name": "r²SCAN perturbation theory, at 0 K", "program": "dft", "known_error": "In our tests against measurements, in r²SCAN, electronic permittivities under 5, in transition metals' compounds, were typically 10% off (4 crystals), and static ones under 20 were 4% off (85, mostly measured at room temperature)."}, "notes": ["The indices and the reflectance, at normal incidence, hold well below the gap and above the vibrations, and the polarisability is by Clausius and Mossotti's relation. A single permittivity is a mean over directions, and the single index and the reflectance follow from the mean electronic permittivity. The principal indices are listed lowest first, and the birefringence is their spread.", "Tensors have x along a and y in the plane of a and b, and a Born tensor is that of the atom at its site's listed position, with a row for each direction of the field. An element's sites are numbered in the structure's order.", "The listed frequencies are harmonic, at Γ and transverse, with each degenerate set given once. Stability away from Γ wasn't calculated.", "The static permittivity is for a cell that keeps its shape, so it leaves out any part from a piezoelectric strain.", "The values leave out spin–orbit coupling.", "The remaining notes are on the crystal's structure and ground state.", "In a wide-gap oxide of Ti, V, Nb, Ta, Mo or W, the gap in r²SCAN is typically 0 to 15% below the measured edge of absorption, by our tests.", "With spin–orbit coupling a gap in r²SCAN is usually too narrow, so it needn't be nearer the real one than the gap without."], "values": {"static_permittivity": 17.9, "electronic_permittivity": 4.0, "ionic_permittivity": 13.9, "refractive_index": 2.0, "principal_refractive_indices": [1.98, 2.01, 2.01], "birefringence": 0.03, "reflectance_below_the_gap": 0.111, "electronic_polarisability_Å3_per_formula_unit": 13.1, "static_permittivity_tensor": [[17.7, 0, 0], [0, 17.7, 0], [0, 0, 18.2]], "electronic_permittivity_tensor": [[4.04, 0, 0], [0, 4.04, 0], [0, 0, 3.92]], "born_charges_e": [{"site": "Mg1", "mean": 2.14, "tensor": [[2.06, 0.28, 0], [-0.28, 2.06, 0], [0, 0, 2.29]]}, {"site": "Mg2", "mean": 2.03, "tensor": [[2.21, -0.15, 0], [0.15, 2.21, 0], [0, 0, 1.68]]}, {"site": "Sc", "mean": 4.19, "tensor": [[4.23, -0.68, 0], [0.68, 4.23, 0], [0, 0, 4.12]]}, {"site": "Ta", "mean": 6.23, "tensor": [[6.34, 0.66, 0], [-0.66, 6.34, 0], [0, 0, 5.99]]}, {"site": "O1", "mean": -2.42, "tensor": [[-1.83, 0.39, 0.32], [0.41, -3.15, -0.99], [0.42, -1.14, -2.28]]}, {"site": "O2", "mean": -2.44, "tensor": [[-2.88, 0.39, -1.01], [0.43, -2.03, 0.5], [-0.85, 0.52, -2.41]]}], "infrared_active_frequencies_cm-1": [197, 222, 259, 262, 290, 309, 320, 359, 372, 404, 410, 439, 467, 525, 558, 563, 614, 790], "permittivity_that_each_adds": [0.13, 1.85, 2.35, 2.75, 0.16, 1.1, 0.78, 0.0, 1.1, 0.01, 1.56, 0.18, 0.77, 0.28, 0.32, 0.27, 0.26, 0.0], "other_optical_frequencies_cm-1": [], "highest_polar_longitudinal_frequency_cm-1": 799}, "structure": {"cell": {"a": 5.201, "c": 14.052}, "sites": [["Mg", "3a", 0, 0, 0], ["Mg", "3a", 0, 0, 0.499], ["Sc", "3a", 0, 0, 0.7123], ["Ta", "3a", 0, 0, 0.2074], ["O", "9b", 0.0327, 0.3444, 0.2715], ["O", "9b", 0.0408, 0.6709, 0.7756]], "relaxed_in": "r²SCAN", "starting_structure": "a calculated one from the Alexandria database"}, "ground_state": {"method": "r²SCAN", "program": "dft", "energy_above_hull_meV_per_atom": 15, "magnetic_order": "none"}, "notes_on_the_results": {"notes": ["Of the 13.9 that the ions add to the mean permittivity, 2.75 comes from the vibration at 262 cm⁻¹ (kinetic energy 47% O and 42% Sc), 2.35 from that at 259 cm⁻¹ (68% O, 20% Mg and 12% Sc) and 1.85 from that at 222 cm⁻¹ (39% Ta, 23% O, 22% Sc and 16% Mg). The lowest vibration that adds 0.1 or more is at 197 cm⁻¹ (47% Mg, 30% Ta and 15% Sc), and adds 0.13. The polar vibrations' mean frequency, weighted by what each adds and taken over inverse squares, is 292 cm⁻¹.", "The lowest optical vibration's kinetic energy is 47% Mg, 30% Ta and 15% Sc, and the highest one's 100% O."]}, "run_times": {"this_property": ["r²SCAN DFPT Γ-point phonons, permittivity and Born charges with their ground state (10 atoms, 98 k-points, further k-points of its own for the field's response): 17 s on 16 vCPUs (AMD EPYC)."]}}